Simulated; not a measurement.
{"formula": "BaSrZrSnO6", "space_group": "F-43m", "property": "large polarons", "method": {"name": "r²SCAN, by Fröhlich's model and Feynman's solution of it, from the band masses, the Born charges and the vibrations at Γ", "program": "dft", "known_error": "In our tests on six simple semiconductors and halides, the electrons' coupling lay within 20% of the value that follows from measurements in five (listed by Devreese, arXiv:cond-mat/0004497) and was half of it in CuCl (whose measured phonon we took from memory), and holes, edges of d or f bands and compounds of Pb, Bi or Po weren't tested."}, "notes": ["Spin–orbit coupling is left out. Where an edge is made of the levels of Sn, other than s levels, it can change that carrier's mass severalfold, and the other values change with the mass.", "Masses are in electron masses, at the polar phonons' energy from each band edge, and α is the Fröhlich coupling. The model leaves out short-range forces, which can trap a carrier whatever its α.", "The remaining notes are on the crystal's structure and ground state.", "The gap in r²SCAN is typically 20 to 30% too narrow, by our tests."], "caution": "Some of these results are doubtful; see the notes after them.", "values": {"electron_frohlich_coupling": null, "electron_polaron_binding_meV": null, "electron_polaron_mass_m_e": null, "hole_frohlich_coupling": null, "hole_polaron_binding_meV": null, "hole_polaron_mass_m_e": null, "mean_longitudinal_polar_phonon_meV": null}, "structure": {"cell": {"a": 8.27}, "sites": [["Ba", "4a", 0, 0, 0], ["Sr", "4b", 0.5, 0.5, 0.5], ["Zr", "4c", 0.25, 0.25, 0.25], ["Sn", "4d", 0.75, 0.75, 0.75], ["O", "24g", 0.5016, 0.25, 0.25]], "relaxed_in": "r²SCAN", "starting_structure": "a calculated one from the Materials Project"}, "ground_state": {"method": "r²SCAN", "program": "dft", "energy_above_hull_meV_per_atom": 20, "magnetic_order": "none"}, "notes_on_the_results": {"notes": ["A vibration at Γ is imaginary, at 112i cm⁻¹, so the crystal would distort. That vibration's kinetic energy is 100% O.", "ε∞ is 4.12. What follows is for the undistorted crystal, and leaves out any vibration that stays imaginary with the long wave's own field. By the others, 1/ε∞ − 1/ε₀, as a mean over directions, is 0.223. The longitudinal polar modes that screen most lie between 18 and 92 meV. One mean stands for them only roughly. Of all this, only ε∞ counts as a value.", "Electrons, at X: the conductivity mass is 0.47, and α uses ⟨√m⟩² = 0.47. Summed over the polar modes, α is 2.56, and with a mean phonon of 54 meV the length √(ħ/2mω) is 12.3 Å. The polaron is bound by 143 meV, and its mass is 0.78. Another valley at Γ, 0.07 eV further from the gap, is left out. None of these numbers for the electrons counts as a value, since the crystal would distort.", "Holes, at Γ: the conductivity mass is 1.8, and α uses ⟨√m⟩² = 1.8, over 3 bands. Summed over the polar modes, α is 5.01, and with a mean phonon of 54 meV the length √(ħ/2mω) is 6.3 Å. The polaron is bound by 290 meV, and its mass is 8.3. The bands' mixing, which is left out, would make the polaron heavier. By direction and band, the masses run from about 0.86 to 13 or more, so one mass stands for them only roughly. None of these numbers for the holes counts as a value, since the crystal would distort."]}, "run_times": {"this_property": ["r²SCAN DFPT Γ-point phonons, permittivity and Born charges with their ground state (10 atoms, 4×4×4 k-mesh, further k-points of its own for the field's response): 39 s on 4 vCPUs (AMD EPYC).", "r²SCAN single point with band energies, 4 runs (10 atoms, 4×4×4 k-mesh): from 6 s (bands at 2 k-points) to 17 s (bands at 56 k-points) on 4 vCPUs (AMD EPYC), summing to 49 s.", "Together these used 5.9 vCPU-minutes."]}}